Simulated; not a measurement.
{"formula": "C2H6AlBr3Te", "space_group": "Pbcm", "property": "lattice thermal conductivity", "of": {"temperature_K": 600}, "method": {"name": "the phonons' Boltzmann equation with three-phonon, four-phonon and isotope scattering, and wave-like tunnelling between branches, on forces from r²SCAN+rVV10", "program": "The DFT code, phono3py 4.13 and FourPhonon 1.3, with our own scripts for the force constants", "known_error": "In our tests near 300 K, some in PBEsol, crystals that were too anharmonic for this method or had imaginary modes came out at 0.3 to 4 times the measured value."}, "notes": ["An element's sites are numbered in the order in which the structure lists them.", "Wavevectors q are in the reciprocal axes of the conventional cell.", "The values leave out spin–orbit coupling.", "The remaining notes are on the crystal's structure and ground state.", "In a crystal of molecules, the gap in r²SCAN+rVV10 was typically 35 to 45% narrower than by G₀W₀ in our tests."], "caution": "Some of these results are doubtful; see the notes after them.", "structure": {"cell": {"a": 6.525, "b": 13.326, "c": 10.545}, "sites": [["Al", "4d", 0.0405, 0.0536, 0.25], ["C", "8e", 0.3461, 0.6464, 0.6046], ["H", "8e", 0.2685, 0.6434, 0.5135], ["H", "8e", 0.4311, 0.7161, 0.6161], ["H", "8e", 0.4442, 0.5813, 0.6173], ["Te", "4d", 0.1181, 0.8547, 0.25], ["Br", "4d", 0.3097, 0.5721, 0.25], ["Br", "8e", 0.1822, 0.1179, 0.0677]], "relaxed_in": "r²SCAN+rVV10", "starting_structure": "a measured one from the Crystallography Open Database"}, "values": {"conductivity_W_per_m_K": null}, "ground_state": {"method": "r²SCAN+rVV10", "program": "dft", "energy_above_hull_meV_per_atom": 56, "magnetic_order": "none"}, "notes_on_the_results": {"notes": ["The conductivity isn't settled, since at 600 K the calculated widths of its phonons are on average 79.7% of their frequencies, counting none as over 100%, and we trust this perturbation theory only up to 8%. Without four-phonon scattering, whose calculated rates are unsure once they are so high, the mean width would be 10.7%. The fitted force constants give no imaginary phonon.", "Much of the heat would pass by tunnelling between modes, which this method overestimates in a crystal of weakly bound layers, chains or molecules. The solution itself came to 2.42 W/(m K), as a mean over directions. That and the figures below may be far off, and count as no values. In our tests, crystals that were too anharmonic mostly came out at 0.4 to 0.9 times their measured conductivities, but CuI at 4 times. The force constants were fitted to the forces in 36 randomly displaced supercells, with Born charges found by perturbation theory with r²SCAN.", "By direction, the solution came to 2.22 W/(m K) along a, 3.01 along b and 2.02 along c. The lowest isn't settled, since much of it is tunnelling between modes, which this method overestimates across weakly bound layers or chains. The middle principal value, 2.22, may be too high, since 99% of it is tunnelling between modes, which this method overestimates across weakly bound chains or molecules.", "The heat capacity is 1.69 MJ/(m³ K). In displacements as large as classical thermal motion's, the cubic forces are 24% of the harmonic ones. The strongest bonds set that figure, which says little of a loosely held atom. Over all the modes, most of which carry little heat, the phonons' widths are on average 79.7% of their frequencies, and would be 10.7% without four-phonon scattering. Four-phonon collisions make 73% of the scattering of those that carry the heat.", "Half of the heat is carried by phonons below 22 cm⁻¹, and nine tenths below 418, in a spectrum that reaches 3181 and whose widest gap runs from 1460 to 3048. Half is carried by free paths of over 0.37 nm, in modes that hold 0.63% of the heat capacity. Half is carried by phonons that are faster than 1.3 km/s, and half by those that live longer than 0.33 ps. These medians follow whichever modes still carry the heat, so more scattering can raise them.", "By frequency, in steps of 50 cm⁻¹ from zero, the shares of the heat are 64, 4, 1, 0, 0, 0, 13, 0 and 17%, with 1% above 450. By branch, counted from the lowest at each wavevector, the first 6 carry 15, 13, 24, 1, 5 and 0%, and the other 150 together 41%.", "These are the 8 modes with the largest shares of the heat on this mesh of 63 wavevectors, each with its number of equivalent wavevectors, its frequency, speed and lifetime, and their joint share: branch 3 at q = (1/7, 0, 0), ×2, 18 cm⁻¹, 2.4 km/s, 1.8 ps, 17.0%; branch 1 at q = (1/7, 0, 0), ×2, 7 cm⁻¹, 0.88 km/s, 4.3 ps, 5.5%; branch 2 at q = (0, 0, 1/3), ×2, 17 cm⁻¹, 1.6 km/s, 0.61 ps, 4.8%; branch 3 at q = (0, 1/3, 0), ×2, 13 cm⁻¹, 1.4 km/s, 1.1 ps, 4.5%; branch 2 at q = (1/7, 1/3, 0), ×4, 17 cm⁻¹, 1.9 km/s, 0.28 ps, 3.5%; branch 82 at q = (1/7, 1/3, 0), ×4, 420 cm⁻¹, 1.5 km/s, 0.48 ps, 2.8%; branch 1 at q = (1/7, 1/3, 0), ×4, 16 cm⁻¹, 1.3 km/s, 0.38 ps, 2.4%; branch 5 at q = (2/7, 0, 0), ×2, 33 cm⁻¹, 1.6 km/s, 0.66 ps, 2.4%. The modes nearest Γ also stand for the longer waves that the mesh misses, so their shares, and those of the lowest frequencies, depend on the mesh. The four-phonon rates are sampled at random, so the lifetime and share of a mode that is scattered mostly that way can be far off.", "It would be 5% higher without four-phonon scattering, the same with one isotope of each element, and the same by relaxation times, which treat every collision as resisting the flow. Tunnelling between modes gives 100% of it, or 2.4 W/(m K), which is left out of the shares of the heat above. In grains of 100 nm, whose walls scatter every phonon, it is 2.42 W/(m K), or 100% as much. That includes 2.4 W/(m K) of tunnelling, which was calculated again with the walls' scattering added to the modes' widths. Of the heat in those grains, tunnelling aside, half is carried below 23 cm⁻¹ and nine tenths below 418, and the lowest three branches carry 52%. Tunnelling isn't calculated again for the mean values without four-phonon scattering and with one isotope of each element, but is held at 2.4 W/(m K).", "By the fitted force constants, the lowest optical mode at Γ is 15 cm⁻¹, moving the atoms mostly along a, with 59% of its kinetic energy on Br (39% on Br2 and 19% on Br1) and 28% on Te; and the lowest mode of the waves that double the cell, at q = (0, 1/2, 0), is 8 cm⁻¹, moving the atoms mostly along a, with 57% of its kinetic energy on Br (38% on Br2 and 19% on Br1) and 30% on Te. Under 40 cm⁻¹ the fit can be off by tens of cm⁻¹, and can hide a weak instability. A mode can be low because its atoms are heavy, so these shares needn't show which atom is held most loosely.", "At 600 K its phonons are strongly damped. Heat then also shifts their frequencies, which is left out, and can change the value by a third or more. The widths and the four-phonon share may be too high, and the conductivity too low, since the crystal has stiff bonds, with phonons up to 3181 cm⁻¹, and where such bonds swing, as in a molecular ion, this method can overstate four-phonon scattering. Hydrogen's zero-point motion is large, and its effect on the force constants is left out. In our test, r²SCAN gave LiH 1.5 times its measured conductivity, and NaH 3 times a pressed pellet's.", "In its harmonic spectrum, by frozen waves, a mode at Γ or on the zone's boundary is too soft, beside the calculation's noise, to be sure of its frequency or that it's real."]}, "run_times": {"this_property": ["Drawing of randomly displaced supercells: 4 s on 4 vCPUs (AMD EPYC).", "r²SCAN+rVV10 single point, 40 runs: from 7 s (156 atoms, 1 k-point) to 35 s (260 atoms, 1 k-point) on 16 vCPUs, summing to 10 min.", "r²SCAN DFPT permittivity and Born charges with their ground state (52 atoms, 12 k-points, further k-points of its own for the field's response): 23 s on 16 vCPUs (AMD EPYC).", "phono3py and FourPhonon, phonon Boltzmann transport with three-phonon scattering and randomly sampled four-phonon processes, after a fit of force constants to given forces (52 atoms, 63 three-phonon q-points): 9.9 min on 16 vCPUs (AMD EPYC).", "Together these used 5.5 vCPU-hours."]}}